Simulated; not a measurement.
{"formula": "Pd3Au2In3", "space_group": "P6_3/mcm", "property": "optical response and colour of a metal", "method": {"name": "r²SCAN", "program": "dft", "known_error": "In our tests on 21 metals, its reflectance near 633 nm missed the measured one by 4 percentage points in the median, but by 19 to 28 in copper, TiN and AuAl₂, and in an earlier test by 38 in VN."}, "notes": ["The spectrum is that of independent particles, without local fields or spin–orbit coupling. The free electrons' damping isn't calculated, but taken as 0.1 eV. The transitions between bands are smeared by 0.1 eV, and their lifetimes, which would smooth peaks and dips, are left out.", "A reflectance is a flat surface's at normal incidence, and the colour is that of its mirror reflection in daylight. They and ε are means over polarisations. The film is free-standing and has that mean ε, and the sunlight is AM1.5G. The sphere is far smaller than the wavelength, and a value for a range is a mean over photon energy.", "r²SCAN puts the filled d bands of Au too high, so any transitions from them begin too low, in a true metal by some tenths of an eV.", "The lowest plasmon is taken as the first energy at which ε₁ rises through zero with an ε₂ under 2, or under 5 if that zero is sharp. The strongest peak of energy loss can lie far higher. Over 8 eV ε₁ often grazes zero, so the plasmon can be many eV wide, and another zero could have counted. Its energy hasn't been tested against measurement."], "structure": {"cell": {"a": 7.98, "c": 5.443}, "sites": [["Pd", "6g", 0.3729, 0, 0.25], ["Au", "4d", "1/3", "2/3", 0], ["In", "6g", 0.7272, 0, 0.25]], "relaxed_in": "r²SCAN", "starting_structure": "a calculated one from the Alexandria database"}, "values": {"unscreened_plasma_energy_of_free_electrons_eV": 5.31, "least_unscreened_plasma_energy_over_polarisations_eV": 5.13, "polarisation_of_plasmon_and_onset": "none, as they are those of the mean ε", "lowest_plasmon_eV": 10.65, "interband_onset_eV": null, "reflectance_percent": {"450 nm": 51, "550 nm": 58, "633 nm": 67, "650 nm": 69}, "permittivity_at_633_nm": {"ε1": -9.5, "ε2": 10}, "interband_ε2": {"0.5 eV": 127, "0.75 eV": 61, "1 eV": 26, "1.25 eV": 21, "1.5 eV": 15, "2 eV": 9.7, "3 eV": 8.9, "5 eV": 6.5}, "plasmonic_quality_−ε1/ε2_at_633_nm": 0.93, "colour_CIELAB": {"L*": 81, "a*": 4, "b*": 7, "C*": 8}, "sunlight_absorbed_by_an_opaque_piece_percent": 29, "daylight_through_a_10_nm_film_percent": 37, "width_of_hyperbolic_range_eV": 0.0, "absorption_of_a_small_sphere_in_water_um2_per_um3": {"400 to 700 nm": 25, "700 to 1350 nm": 3.7}, "mean_interband_ε2_from_800_to_2500_nm": 41}, "ground_state": {"method": "r²SCAN", "program": "dft", "energy_above_hull_meV_per_atom": 86, "magnetic_order": "none"}, "notes_on_the_results": {"notes": ["The free electrons' plasma energy is 5.31 eV (5.1 across c and 5.7 along c). With the transitions between bands, the lowest plasmon lies at 10.65 eV, where the mean ε₁ rises through zero and ε₂, with the free electrons' part, is 1.7.", "The mean ε₂ of the transitions between bands is already over 1 at 0.3 eV, the lowest energy that is looked at, so no onset is given. A clear window, in which it stays under 1 just above the plasmon, is looked for only where the plasmon lies under 5 eV.", "At 633 nm, by axis, ε is −7.6 + 12i across c and −13 + 7.1i along c. Depending on the polarisation, it reflects 62% across c and 79% along c, a contrast of 17 points.", "The absorption of a small sphere of it in water has no strong, clear peak between 0.5 and 5 eV, but rises to 71 μm² per μm³ by 5 eV. The sphere's plasmon needs ε₁ near −3.5 and a small ε₂."]}, "run_times": {"this_property": ["r²SCAN single point with independent-particle optics (16 atoms, 288 k-points, 251 bands, k·p interpolation between the k-points): 8.1 min on 4 vCPUs (Intel Xeon)."]}}